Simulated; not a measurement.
{"formula": "Tb3InN", "space_group": "Pm-3m", "property": "surface energy and work function", "of": {"face": "(1 1 0)", "terminations": ["2 Tb, with TbInN at 1.71 Å beneath it as cut", "TbInN, with 2 Tb at 1.71 Å beneath it as cut"]}, "method": {"name": "r²SCAN on a slab", "program": "our DFT code", "known_error": "In our r²SCAN tests, work functions were 0.2 eV too low on average and up to 0.7 (37 faces of 16 crystals), and five elements' mean surface energies within 21% of measurement; compounds' are untested."}, "notes": ["The surface stress is rough: in our test on one face of a metal, it went from 0.8 to 1.9 N/m with the mesh and the thickness.", "The cut breaks 18.2 Tb–In (3.41 Å), 18.2 Tb–Tb (3.41 Å) and 6.1 Tb–N (2.41 Å) bonds per nm², for the two new faces together.", "The slab's two sides differ, so its energy and stress are their means, and any pair of numbers is in the order of the terminations.", "The slab is bare and stoichiometric. A learned potential (PET-OMat) chose its cut and starting positions, from which r²SCAN relaxed it, with its middle held. A reconstruction may have been missed, and no other thickness was tried.", "The remaining notes are on the crystal's structure and ground state.", "Tb is calculated as trivalent, with its 4f electrons held in the core, so their moment and levels are left out. Its PAW file is pslibrary's, regenerated with an added f projector that was set by agreement with VASP."], "structure": {"cell": {"a": 4.825}, "sites": [["Tb", "3c", 0, 0.5, 0.5], ["In", "1a", 0, 0, 0], ["N", "1b", 0.5, 0.5, 0.5]], "relaxed_in": "r²SCAN", "starting_structure": "a measured one from the Crystallography Open Database", "slab": {"atoms": 25, "thickness_A": 17.1, "surface_cell": {"a": 4.82, "b": 6.82, "gamma": 90.0}}}, "values": {"mean_surface_energy_J_per_m2": 1.6, "work_function_eV": [2.77, 3.15], "mean_tensile_surface_stress_averaged_over_directions_N_per_m": 1.2, "outer_atoms_move_out_from_slab_middle_A": [{"Tb": -0.06}, {"Tb": 0.2, "N": -0.19, "In": -0.25}]}, "ground_state": {"method": "r²SCAN", "program": "our DFT code", "energy_above_hull_meV_per_atom": 0, "magnetic_order_without_4f_moments": "none"}, "notes_on_the_results": {"notes": ["Another cut of this face gives 1.46 J/m²."]}, "run_times": {"this_property": ["The learned potential PET-OMat, first guess at the structure, which DFT may not use (5 atoms): 10 s on 4 vCPUs (AMD EPYC).", "The learned potential PET-OMat, screening and relaxations of candidate slabs, 3 runs (at most 112 atoms): from 40 s (1 face) to 2.1 min (7 faces) on 16 vCPUs (AMD EPYC), summing to 3.6 min.", "Our DFT code, r²SCAN relaxation in a fixed cell, 5 runs (cell with vacuum): from 16 s (15 atoms, 64 k-points, 4 steps) to 2.0 min (60 atoms, 24 k-points, 6 steps) on 16 vCPUs (AMD EPYC), summing to 4.6 min.", "Our DFT code, r²SCAN single point, 4 runs: from 20 s (5 atoms, 2,016 k-points) to 64 s (15 atoms, 144 k-points, cell with vacuum) on 4 vCPUs (AMD EPYC), summing to 2.6 min.", "Our DFT code, r²SCAN single point, 5 runs: from 23 s (10 atoms, 960 k-points) to 1.8 min (60 atoms, 40 k-points, cell with vacuum) on 16 vCPUs (AMD EPYC), summing to 5.3 min.", "Together these used 3.8 vCPU-hours.", "These runs were for 5 cuts of its faces together."]}}